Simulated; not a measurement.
{"formula": "Fe3Pu(BO3)4", "space_group": "C2", "property": "electric field gradients and quadrupole couplings", "method": {"name": "r²SCAN+U (U = 2.5 eV on Fe and 1 eV on Pu)", "program": "dft", "known_error": "In our tests on 74 crystals, none a known magnet or with a U, 83 quadrupole couplings lay typically 10% from the measured ones, but small ones can be far off, and in four salts with nearly degenerate d orbitals Fe's Mössbauer splittings were mostly 1.6 to 3 times too large."}, "notes": ["The gradients are for atoms at rest. Vzz is the tensor's principal value of largest size. A coupling is the size of eQVzz/h, for the isotope's tabulated quadrupole moment Q (Stone, IAEA, INDC(NDS)-0833, 2021). A site's number counts its element's sites in the structure's order.", "Spin–orbit coupling is left out, which can move the gradients at and beside Pu. In our tests it moved some heavy elements' by next to nothing, and Bi's in Bi₂Se₃ by over half.", "The gradients are those of the magnetic state, whose order, uneven filling of the orbitals or slight distortion can give a site a gradient or an asymmetry that the structure's symmetry forbids. Where it makes a site's atoms differ, the largest is given. An NQR line leaves out the hyperfine field of that order, which would split it.", "The remaining notes are on the crystal's structure and ground state.", "In our tests on oxides, the gap in r²SCAN with a U missed measured ones by 0.5 eV on average, and was about as often too wide as too narrow.", "With spin–orbit coupling a gap in r²SCAN+U is usually too narrow, so it needn't be nearer the real one than the gap without.", "r²SCAN+U can choose the wrong magnetic order, or give one to a crystal that really has none."], "caution": "Some of these results are doubtful; see the notes after them.", "values": {"sites": {"Fe1": {"Vzz_1e21_V_per_m2": -1.45, "asymmetry": 0.45}, "Fe2": {"Vzz_1e21_V_per_m2": -1.56, "asymmetry": 0.67}, "Pu": {"Vzz_1e21_V_per_m2": null}, "B1": {"Vzz_1e21_V_per_m2": 2.8, "asymmetry": 0.0, "Vzz_axis": "at 90° to its shortest bond (to O)", "isotope": "11B", "quadrupole_coupling_size_MHz": 2.75, "highest_NQR_line_MHz": 1.38}, "B2": {"Vzz_1e21_V_per_m2": 2.71, "asymmetry": 0.04, "Vzz_axis": "at 88° to its shortest bond (to O)", "isotope": "11B", "quadrupole_coupling_size_MHz": 2.66, "highest_NQR_line_MHz": 1.33}, "B3": {"Vzz_1e21_V_per_m2": 2.74, "asymmetry": 0.05, "Vzz_axis": "at 89° to its shortest bond (to O)", "isotope": "11B", "quadrupole_coupling_size_MHz": 2.69, "highest_NQR_line_MHz": 1.35}, "O1": {"Vzz_1e21_V_per_m2": -8.04, "asymmetry": 0.5, "isotope": "17O", "quadrupole_coupling_size_MHz": 4.98, "highest_NQR_line_MHz": 1.43}, "O2": {"Vzz_1e21_V_per_m2": -5.97, "asymmetry": 0.79, "isotope": "17O", "quadrupole_coupling_size_MHz": 3.69, "highest_NQR_line_MHz": 1.01}, "O3": {"Vzz_1e21_V_per_m2": -7.46, "asymmetry": 0.5, "isotope": "17O", "quadrupole_coupling_size_MHz": 4.62, "highest_NQR_line_MHz": 1.33}, "O4": {"Vzz_1e21_V_per_m2": -6.12, "asymmetry": 0.91, "isotope": "17O", "quadrupole_coupling_size_MHz": 3.79, "highest_NQR_line_MHz": 1.02}, "O5": {"Vzz_1e21_V_per_m2": -6.58, "asymmetry": 0.81, "isotope": "17O", "quadrupole_coupling_size_MHz": 4.07, "highest_NQR_line_MHz": 1.11}, "O6": {"Vzz_1e21_V_per_m2": -6.27, "asymmetry": 0.87, "isotope": "17O", "quadrupole_coupling_size_MHz": 3.88, "highest_NQR_line_MHz": 1.05}, "O7": {"Vzz_1e21_V_per_m2": -5.27, "asymmetry": 0.83, "isotope": "17O", "quadrupole_coupling_size_MHz": 3.26, "highest_NQR_line_MHz": 0.887}}}, "structure": {"cell": {"a": 7.435, "b": 9.696, "c": 6.102, "beta": 112.06}, "sites": [["Fe", "2a", 0, 0, 0], ["Fe", "4c", 0.2273, 0.3214, 0.5563], ["Pu", "2a", 0, 0.5336, 0], ["B", "2b", 0, 0.0487, 0.5], ["B", "2b", 0, 0.6008, 0.5], ["B", "4c", 0.2248, 0.2699, 0.0546], ["O", "2b", 0, 0.1911, 0.5], ["O", "2b", 0, 0.4585, 0.5], ["O", "4c", 0.0711, 0.9768, 0.3544], ["O", "4c", 0.0867, 0.6674, 0.3666], ["O", "4c", 0.1724, 0.339, 0.2175], ["O", "4c", 0.2095, 0.1304, 0.0226], ["O", "4c", 0.212, 0.8494, 0.0894]], "relaxed_in": "r²SCAN+U (U = 2.5 eV on Fe and 1 eV on Pu)", "starting_structure": "a calculated one from the Alexandria database"}, "ground_state": {"method": "r²SCAN+U", "program": "dft", "energy_above_hull_meV_per_atom": 20, "magnetic_order": "antiferromagnetic"}, "notes_on_the_results": {"notes": ["In 10²¹ V/m², Vzz comes out as −15.8 (asymmetry 0.76) at Pu. That isn't given as a value, since the f shell may be partly filled, and this calculation can't be relied on for which of its orbitals are filled.", "By Löwdin's projections, B1's p orbital along the axis of Vzz holds 0.51 electrons, and the two across it 0.63 each on average; B2's p orbital along the axis of Vzz holds 0.51 electrons, and the two across it 0.64 each on average; B3's p orbital along the axis of Vzz holds 0.51 electrons, and the two across it 0.64 each on average. These counts move charge from anions to cations, so they compare only between sites with like neighbours, and to about 0.03 electron. In our tests an imbalance of under 0.2 electron followed the gradient poorly.", "Where the asymmetry is near 1, Vzz's sign and axis say little.", "The remaining notes are on the crystal's structure and ground state.", "The crystal's relaxation began in space group R32 with 20 atoms in the primitive cell, and didn't keep that symmetry.", "The ground state's moments on plutonium are the spins alone, without the orbital moments that spin–orbit coupling brings. The real moments on plutonium, and their order, may be quite different, or they may vanish.", "The electrons with a U may settle in several states, and this is the lowest that a search found in this cell. An order of f orbitals can distort a crystal far more here than it really does.", "The ground state's band edges weren't searched for again with spin–orbit coupling, so its gap with that may be too wide."]}, "run_times": {"this_property": ["r²SCAN+U single point with electric field gradients (40 atoms, 108 k-points, spin-polarised): 1.8 min on 16 vCPUs (Intel Xeon).", "r²SCAN+U single point (40 atoms, 108 k-points, spin-polarised): 2.0 min on 16 vCPUs (Intel Xeon).", "Together these used 61 vCPU-minutes."]}}